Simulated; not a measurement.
{"formula": "CO2", "space_group": "R-3c", "property": "spin–orbit splittings at the band edges", "method": {"name": "r²SCAN with spin–orbit coupling", "program": "dft", "known_error": "In our tests on 11 semiconductors with no atom heavier than tellurium, r²SCAN's split-off energies were typically 5% under the measured ones (in Carrier and Wei, arXiv:cond-mat/0403409), while its gaps are usually too narrow, and its spin splittings have had only one test against measurement (Sakano et al., arXiv:1205.3005)."}, "notes": ["The bands, and so the gap, were made self-consistent with spin–orbit coupling, with no atom moved.", "The crystal has an inversion, which with time reversal keeps every level twofold, so no band's spins are split.", "Coordinates of k are in the reciprocal axes of the conventional cell.", "The remaining notes are on the crystal's structure and ground state.", "In a crystal of molecules, the gap in r²SCAN+rVV10 was typically 35 to 45% narrower than by G₀W₀ in our tests."], "caution": "The crystal's structure or ground state is in some doubt; see the notes after the results.", "values": {"r²SCAN_gap_without_the_coupling_eV": 7.36, "r²SCAN_gap_with_the_coupling_eV": 7.36, "valence_top_at": "zone-boundary point k = (0, 0.5, 1)", "conduction_bottom_at": "Γ", "valence_spin_splitting_meV": 0, "valence_spin_splitting_coefficient_α_eV_Å": 0, "conduction_spin_splitting_meV": 0, "conduction_spin_splitting_coefficient_α_eV_Å": 0}, "structure": {"cell": {"a": 9.672, "c": 11.963}, "sites": [["C", "6b", 0, 0, 0], ["C", "18e", 0.253, 0, 0.25], ["O", "12c", 0, 0, 0.097], ["O", "36f", 0.0168, 0.4775, 0.8785]], "relaxed_in": "r²SCAN+rVV10", "starting_structure": "a calculated one from the Materials Project"}, "ground_state": {"method": "r²SCAN+rVV10", "program": "dft", "energy_above_hull_meV_per_atom": 10, "magnetic_order": "none"}, "notes_on_the_results": {"notes": ["Without the coupling, neither edge is a threefold level that lies clear of the other bands, so no split-off energy is given.", "The remaining notes are on the crystal's structure and ground state.", "The crystal lies 10 meV per atom above another structure of this formula, a measured one (COD 9007643) in space group Pa-3."]}, "run_times": {"this_property": ["r²SCAN single point, 2 runs (24 atoms): 7 s (32 k-points) and 15 s (128 k-points) on 4 vCPUs (Intel Xeon).", "r²SCAN single point with band energies (24 atoms, 32 k-points, bands at 42 k-points): 2 s on one H100 GPU.", "r²SCAN single point with band energies, 2 runs (24 atoms, 32 k-points): 8 s (bands at 20 k-points) and 9 s (bands at 11 k-points) on 4 vCPUs.", "r²SCAN+SOC single point with band energies (24 atoms, 32 k-points, with a search for the band edges over many further k-points): 15 s on 16 vCPUs (Intel Xeon).", "Together these used 6.6 vCPU-minutes and 2 s of an H100."]}}